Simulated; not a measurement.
{"formula": "Pd12AuB4", "space_group": "Im-3", "property": "Mössbauer parameters", "of": {"nucleus": "197Au"}, "method": {"name": "r²SCAN", "program": "dft", "known_error": "In our tests on ten salts, and no alloy, its splittings missed the measured ones by 0.4 mm/s on average, and by as much where they were small."}, "notes": ["The parameters are for atoms at rest. They are calculated with harder PAW data than usual. Velocities are for the γ ray of 77.3 keV.", "The values leave out spin–orbit coupling."], "values": {"sites": {"Au": {"isomer_shift_mm_per_s": null, "quadrupole_splitting_mm_per_s": 0}}}, "structure": {"cell": {"a": 7.782}, "sites": [["Pd", "24g", 0, 0.1768, 0.3203], ["Au", "2a", 0, 0, 0], ["B", "8c", 0.25, 0.25, 0.25]], "relaxed_in": "r²SCAN", "starting_structure": "a calculated one from the Alexandria database"}, "ground_state": {"method": "r²SCAN", "program": "dft", "energy_above_hull_meV_per_atom": 69, "magnetic_order": "none"}, "notes_on_the_results": {"notes": ["At Au the isomer shift comes out as −0.17 mm/s.", "By Löwdin's projections, Au's d orbitals hold 9.75 electrons. These counts move charge from anions to cations, so they compare only between sites with like neighbours, and to about 0.03 electron.", "The isomer shift is against a source in Pt, from the density at the nucleus by a straight line that is fitted to the measured shifts of 12 sites. It misses those by nearly a fifth of their range, so the shift isn't given as a value."]}, "run_times": {"this_property": ["r²SCAN single point with electric field gradients (17 atoms, 864 k-points, 800 eV cutoff): 11 s on 16 vCPUs (AMD EPYC).", "r²SCAN single point with electric field gradients (17 atoms, 8×8×8 k-mesh, 800 eV cutoff): 48 s on 4 vCPUs (AMD EPYC).", "r²SCAN single point (17 atoms, 8×8×8 k-mesh): 44 s on 4 vCPUs (Intel Xeon).", "Together these used 9.1 vCPU-minutes."]}}